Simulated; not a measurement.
{"formula": "Mg3Zn7Al2", "space_group": "R-3m", "property": "orbital make-up of the electronic states", "method": {"name": "r²SCAN, with Löwdin's projections of the states", "program": "our DFT code", "known_error": "In our tests on 61 crystals, our DFT code and VASP agreed within 0.05 eV on a centre and 1 point on a share nine times in ten, but another choice of orbitals often changes a share by 10 to 60% of itself, and typically moves a centre by 0.1 eV, or by 0.3 for an early metal's d and 0.7 for a metal's p."}, "notes": ["Our DFT code projects the states on free atoms' orbitals, made orthogonal by Löwdin's method, and our own script averages over energy, so counts and shares are approximate.", "A shell's centre is the mean energy of the middle 80% of its filled states, over all its element's atoms, and its marks are the means around their 10% and 90% points. Its count includes its share of the bonds, so a formally empty shell has one too.", "In our tests against measurement (in arXiv:1505.05245 and arXiv:2007.11150), r²SCAN put the d states of Zn and Cd 1.6 to 3.2 eV too high.", "Energies are from the Fermi level, and states are counted down to −17 eV. A shell may have gaps between its marks, so its centre is a mean and needn't be a level. Weight in a distant band can pull a mark far out, and the centre too.", "Densities of states are of both spins, and are converged to about 5%, except beside narrow peaks and in dips. Those at the Fermi level are averaged over about 0.1 eV, so beside a steep edge they take in its tail."], "caution": "Some of these results are doubtful; see the notes after them.", "structure": {"cell": {"a": 5.193, "c": 25.239}, "sites": [["Mg", "3a", 0, 0, 0], ["Mg", "6c", 0, 0, 0.1425], ["Zn", "3b", 0, 0, 0.5], ["Zn", "18h", 0.1642, 0.8358, 0.2476], ["Al", "6c", 0, 0, 0.3335]], "relaxed_in": "r²SCAN", "starting_structure": "a calculated one from the Alexandria database"}, "values": {"filled_shells": {"Zn 3d": {"electrons_per_atom": 10.0, "centre_eV": -8.13, "lower_mark_eV": -8.7, "upper_mark_eV": -7.6}, "Al 3p": {"electrons_per_atom": 3.2, "centre_eV": -4.13, "lower_mark_eV": -8.4, "upper_mark_eV": -1.0}}, "states_at_the_fermi_level_per_eV_per_atom": 0.24, "mean_states_per_eV_per_atom_in_ranges_from_the_fermi_level": {"−1.5 to 0 eV": 0.25, "−0.3 to 0 eV": 0.25, "0 to 0.3 eV": 0.25, "0 to 1.5 eV": 0.32}, "shares_at_the_fermi_level_percent": {"Al 3p": 16, "Zn 3d": 2, "the rest": 82}, "states_at_the_fermi_level_per_eV_per_atom_of_its_element": {"Zn 3d": 0.008, "Al 3p": 0.24}}, "ground_state": {"method": "r²SCAN", "program": "our DFT code", "energy_above_hull_meV_per_atom": 62, "magnetic_order": "none"}, "notes_on_the_results": {"notes": ["Within 1.5 eV of the Fermi level the density of states, per eV and atom and averaged over about 0.1 eV, is highest (0.37) at the upper end of that range. Within 1.5 eV of the Fermi level it is lowest (0.23) at −1.30 eV.", "The rest of the states lies in shells that aren't named, such as most elements' outer s, or in no orbital, as between the atoms. At the Fermi level it is so large that the named shells are a poor description. Most metals' empty p shells aren't projected on, so their neighbours' counts and shares take in part of that weight."]}, "run_times": {"this_property": ["Our DFT code, r²SCAN single point with density of states (12 atoms, 8×8×8 k-mesh, 15×15×15 k-mesh for the density of states): 27 s on 16 vCPUs (AMD EPYC)."]}}